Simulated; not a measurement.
{"material": "amorphous La₅₄Hf₂₄Al₂₂ oxynitride with 48% N", "nominal_atomic_percent": {"Al": 9.54, "Hf": 10.41, "La": 23.41, "N": 27.19, "O": 29.45}, "how_its_cells_were_made": "The learned potential PET-MAD-S 1.6 cooled 6 melts of about 99 atoms (starting temperature 4300 to 4500 K) at 95 to 99 K/ps, with its pressure corrected to DFT's, to 45% of their starting temperature, and then to 300 K in a few ps. VASP, in r²SCAN+rVV10 without spin, then relaxed each glass's atoms and volume at 0 K. Springs kept the hot anions from pairing. So fast a quench leaves more disorder than a real glass has, and the composition may really crystallise or unmix.", "cell": "Number 1 of 6. One cell's values scatter about the glass's.", "atoms_in_the_cell": {"Al": 10, "Hf": 10, "La": 23, "N": 27, "O": 29}, "structure": {"method": "A learned potential's quench, last relaxed in r²SCAN+rVV10 by our DFT code.", "cubic_cell_side_angstrom": 11.604, "positions_angstrom": {"Al": [[6.68, 10.28, 3.78], [6.84, 1.99, 4.13], [3.72, 1.55, 1.67], [7.78, 0.3, 9.86], [9.51, 0.55, 4.37], [2.22, 4.25, 9.2], [4.68, 4.2, 3.23], [9.28, 2.74, 6.24], [9.49, 3.17, 3.36], [8.57, 8.23, 5.13]], "Hf": [[7.98, 3.65, 9.43], [10.43, 5.78, 5.48], [2.6, 4.91, 0.58], [9.91, 10.73, 6.97], [2.35, 6.36, 3.79], [0.41, 7.47, 1.41], [0.92, 0.29, 4.38], [4.99, 7.02, 0.9], [1.31, 2.3, 11.09], [2.63, 8.06, 10.66]], "La": [[8.16, 7.54, 7.96], [6.93, 0.06, 6.8], [1.73, 4.15, 6.28], [5.1, 6.17, 9.04], [3.85, 1.08, 5.07], [3.19, 9.76, 2.9], [10.0, 1.13, 0.55], [4.65, 2.1, 9.43], [6.76, 4.46, 6.14], [8.3, 6.12, 3.02], [0.63, 8.64, 5.54], [1.07, 3.15, 3.0], [6.65, 0.52, 1.28], [10.43, 4.79, 0.62], [3.84, 9.46, 6.85], [5.0, 10.25, 10.56], [10.92, 10.04, 10.07], [8.23, 8.36, 0.06], [11.1, 6.24, 9.31], [6.55, 3.81, 0.78], [1.58, 0.55, 7.84], [5.57, 7.43, 4.75], [10.04, 9.5, 2.83]], "N": [[4.63, 0.89, 0.14], [10.6, 1.67, 3.38], [9.44, 8.08, 9.84], [2.25, 2.37, 9.2], [2.54, 0.72, 2.96], [5.39, 2.42, 2.85], [2.65, 2.89, 1.03], [10.75, 10.75, 4.8], [3.35, 9.06, 9.14], [9.44, 4.72, 10.18], [0.98, 8.67, 2.87], [0.83, 6.05, 5.07], [3.64, 6.33, 11.04], [2.17, 10.57, 5.31], [9.09, 11.3, 8.72], [7.6, 8.66, 3.6], [8.24, 3.12, 4.69], [3.13, 4.49, 4.2], [7.7, 0.28, 3.79], [1.48, 1.77, 5.67], [10.04, 7.21, 1.54], [7.89, 1.93, 10.78], [1.19, 4.48, 10.75], [1.35, 5.72, 1.96], [8.4, 9.47, 6.46], [8.12, 6.41, 5.51], [0.15, 0.64, 10.74]], "O": [[4.19, 7.43, 2.72], [7.17, 5.34, 8.27], [4.55, 4.97, 1.57], [5.93, 8.02, 10.9], [5.56, 10.42, 2.4], [5.52, 10.31, 5.19], [3.58, 8.94, 0.52], [3.84, 4.37, 8.37], [10.42, 6.84, 7.21], [1.36, 5.37, 8.15], [7.28, 10.69, 11.13], [11.49, 2.82, 0.96], [0.66, 7.99, 11.01], [8.15, 2.89, 7.57], [3.86, 0.34, 7.42], [6.2, 0.23, 8.96], [5.46, 7.54, 7.08], [6.02, 4.01, 10.2], [9.83, 10.34, 0.69], [10.3, 4.74, 3.51], [6.87, 6.23, 1.11], [0.05, 10.06, 7.69], [5.96, 1.96, 5.7], [10.6, 3.91, 6.3], [9.34, 0.97, 6.13], [10.19, 7.76, 4.54], [5.97, 5.18, 3.96], [3.11, 7.88, 5.07], [8.65, 3.51, 1.8]]}}, "density": {"method": "The volume that VASP's r²SCAN+rVV10 gave after the learned potential's quench.", "known_error": "It was 4% from the measured density (root mean square) in 45 oxide glasses and dense films.", "g_per_cm3": 6.47}, "thermal_conductivity": {"method": "Calculated by the harmonic theory of Allen and Feldman, in r²SCAN+rVV10 without spin, by our plane-wave PAW DFT code. That relaxed the cell's atoms again at its volume, to 0.003 eV/Å, and found its force constants by perturbation theory, at 500 eV and Γ. They were interpolated to 4×4×4 wavevectors, with the long-ranged forces of the Born charges. A mode's diffusivity sums its couplings to the others by the heat flux, and we gave that sum's delta function a Gaussian's standard deviation of 0.98 meV, which is four spacings of the lower half of the modes. The modes have Bose–Einstein statistics, and the structure is frozen at every temperature. Anharmonicity, the long free paths of sound waves, any electrons' heat and a film's interfaces are left out.", "known_error": "It usually reads low, and it failed its check on films. For about 55 bulk oxide glasses at room temperature, it gave a median 0.8 of the measured value, and 0.65 to 1.1 for eight in ten. About a quarter of those were measured as diffusivities, which we multiplied by our own heat capacities. For 19 oxide and nitride films the median was 0.8 too, but that range was 0.5 to 1.6, and it predicted the changes between one laboratory's films no better than assuming none. In–Zn and In–Ga–Zn oxides read 0.45 to 0.75, and no oxide of Hf or Zr could be checked. Other temperatures are nearly unchecked, and the cold values can be much lower still, as Si₃N₄'s was at 100 K.", "at_300_k_w_per_m_k": 0.681, "along_x_y_and_z_at_300_k_w_per_m_k": [0.681, 0.684, 0.68], "by_temperature_w_per_m_k": {"100 K": 0.363, "150 K": 0.484, "200 K": 0.574, "250 K": 0.637, "300 K": 0.681, "400 K": 0.736, "500 K": 0.767, "600 K": 0.784}}, "dielectric_response": {"method": "Perturbation theory in r²SCAN+rVV10 by our DFT code, on a shifted 2×2×2 mesh, with the ions' part from the harmonic modes at Γ. One soft mode can dominate that part in a cell.", "known_error": "These weren't themselves checked against measurements. In 356 oxide cells both constants were a median 2% above those of a method in VASP, whose static constant erred by about 25% against measured oxides. That one was 1.6 to 1.8 times too high for five of nine films with much La or Zr, and only 0.4 to 0.6 of the four highest measured constants, those of Nb₂O₅, SrTa₂O₆, LaLuO₃ and a bismuth borate.", "electronic_dielectric_constant": 5.27, "static_dielectric_constant": 22.9, "mean_born_charges_e": {"Al": 2.61, "Hf": 4.06, "La": 4.06, "N": -3.12, "O": -2.62}}, "run_times": ["r²SCAN+rVV10 relaxation, perturbation theory with a field and Allen–Feldman sums in our DFT code (99 atoms): 759 s on 16 vCPUs (AMD EPYC)."]}